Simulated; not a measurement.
{"title": "HF adding across the Si–N back bond (to *NH) of (*N)₂(*NH)Si(NH₂), with NH₃ as the proton's relay, on amorphous Si₃N₄ with 4.3 NH₂ and 4.3 NH per nm², at site 2", "sort": "addition across a back bond", "process": "chemical etching, by neutral molecules or atoms in a vacuum, with no ions, light or solvent", "equation": "(*N)₂(*NH)Si(NH₂) + HF(g) + NH₃(g) → (*N)₂SiF(NH₂)···*NH₂ + NH₃(g)", "notation": "A star marks an atom that is bound to the rest of the solid, a dot a dangling bond, and (g) one molecule or atom in the gas.", "surface": "amorphous Si₃N₄ with 4.3 NH₂ and 4.3 NH per nm². The values are those of this slab's site 2 alone, and a glass's other sites can differ widely, even with the same formula.", "molecules": ["HF, hydrogen fluoride", "NH₃, ammonia"], "series": [{"series": "A molecule breaks one of a surface atom's bonds (the etchant: HF; the surface: amorphous Si₃N₄ with 4.3 NH₂ and 4.3 NH per nm²; the site: 2; the bond: to *NH (a back bond); the atom's end groups: (NH₂); the atom's bonds to the solid: 3)", "what_changes": "the proton's relay", "here": "NH₃"}, {"series": "A molecule breaks one of a surface atom's bonds (the etchant: HF; the proton's relay: NH₃; the surface: amorphous Si₃N₄ with 4.3 NH₂ and 4.3 NH per nm²; the site: 2; the atom's end groups: (NH₂); the atom's bonds to the solid: 3; the kind of bond: one to the solid)", "what_changes": "the bond", "here": "to *NH (a back bond)"}, {"series": "A molecule breaks one of a surface atom's bonds (the etchant: HF; the proton's relay: NH₃; the surface: amorphous Si₃N₄ with 4.3 NH₂ and 4.3 NH per nm²; the site: 2; the bond: to *NH (a back bond); the atom's bonds to the solid: 3)", "what_changes": "the atom's end groups", "here": "(NH₂)"}, {"series": "A molecule breaks one of a surface atom's bonds (the etchant: HF; the proton's relay: NH₃; the atom's end groups: (NH₂); the atom's bonds to the solid: 3; the kind of bond: one to the solid)", "what_changes": "the surface and its site, and where an atom has unlike bonds the one that breaks", "here": "amorphous Si₃N₄ with 4.3 NH₂ and 4.3 NH per nm²; site 2; (*N)₂(*NH)Si(NH₂); bond to *NH (a back bond)"}], "method": {"slab": "The slab was cut from a glass that learned NEP potentials quenched from the melt, and that r²SCAN+rVV10 relaxed to zero stress. Its lower part is held, and the cut bonds there are capped with H. The learned PET-MAD-S 1.6 annealed both the glass and the slab's top, and r²SCAN+rVV10 then chose among several forms. For this record DFT relaxed all but the 39 held atoms of the slab's 105 (Si₃₁N₄₆H₂₈), in a periodic cell of 10.73 by 10.87 Å at 87° (1.16 nm²) that is 25 Å high. The cell's sides and the held atoms' places were set beforehand, with our DFT code, another plane-wave PAW code.", "dft": "Plane-wave PAW DFT in VASP 6.6.1, with a cutoff of 500 eV, the Γ point alone, Gaussian smearing of 0.01 eV and a dipole correction. Each gas is one molecule in a box, at the same cutoff. The PAW datasets are VASP's F_GW_new, H_GW, N_GW_new and Si, whose projectors are applied in real space on slabs. Structures were converged on r²SCAN+rVV10's own forces, to 0.03 eV/Å unless a doubt says otherwise, by our optimiser, in which a learned potential only chooses the next point. Each energy is then a single point from a fresh start, with its total moment held at a whole number. Where a closed shell on a slab had orbitals that polarise easily, or a narrow gap, a start with opposed moments was tried too, and a triplet if that won, if the gap was narrow or, in r²SCAN+rVV10, if one atom had filled and empty levels close together. A molecule with a small gap was tried at other total moments. Other methods began from r²SCAN+rVV10's moments, and on a slab kept an open shell's total. The lowest state is given, and that search can miss a lower one. The values in HSE06-D3(BJ), rev-vdW-DF2 and RPBE are such single points on r²SCAN+rVV10's structures, and not those methods' own minima or saddles. RPBE has no dispersion term, so can put a state that dispersion binds, as it does a large adsorbed molecule, far too high. Short launches in RPBE start each run, seed its spins, and print the charges of r²SCAN+rVV10's orbitals, which they then hold still. Their energies and forces, of which VASP can warn, aren't used. HSE06's exact exchange is on VASP's coarser grid (PRECFOCK = Fast), which by an estimate puts about 1% of such cases off by 0.02 to 0.05 eV, or over 10% of a small value.", "search": "Paths were searched with the potential PET-MAD (PET-MAD-S 1.6, learned from r²SCAN without spin), with D3(BJ) added. From 1 choice of reacting atoms it relaxed 204 poses with the bonds half made, tried to climb from 18 of them to saddles, and drove the bonds from 42 other starts, and found 2 paths, repeats included. 3 of the lowest paths were then tried in DFT. The record gives one that runs downhill from the gas if there is one, and otherwise the lowest, preferring those without side reactions. Each saddle has a negative curvature in DFT, and was followed down on both sides. A lower path, or another reaction altogether, may exist. Any barrier between the gas and the path's start wasn't searched for in DFT. Beside those counts, a second search from 26 new starts, with another learned potential, offered DFT one further path. The lowest product was also sought by a second search, from new starts. Adsorbed forms were then sought again, by 350 relaxations on PET-MAD, this time also keeping those in which a proton passes to a base. Some began on the nearby NH₂ groups, which was only tried for hydrogen halides. DFT relaxed 4 of the new forms.", "zero_point_terms": "They are harmonic, from the vibrations of 15 atoms at and around the reacting bonds, with all the others held. DFT's are from central differences of 0.03 Å, which soften the turning of an X–H, so that a free H₂'s or HF's reads up to about 200i cm⁻¹. "}, "known_errors": ["Where 17 saddles from the same search were set against experiments, mostly for small molecules on silicon and metals, r²SCAN+rVV10's energy from the gas was off by 0.38 eV on average (70% of their mean size), and too low in 16. Against seven measured activation energies of eliminations from silanes, halodisilanes and germanes in the gas, r²SCAN+rVV10 with zero-point terms was off by 0.18 eV on average (8%), and missed our mark on the changes between like reactions (0.28 eV off, or about 100% of their mean size). On those molecules ωB97M-V (7%) and CCSD(T) (5%) met our marks. The highest step of one atom's removal didn't predict the measured activation energies of eight whole etches of Si and SiO₂, and missed our mark. Three of those, all by halogens or their atoms, had a stage for which no path to a stable product was found, and the other five were off by 0.8 eV on average (about 80%). These checks, and any counts of repeated searches, are from calculations in our DFT code, another code. The quickest 26 of 28 steps that were searched afresh in both codes had the same sort of outcome, though in one a search found only a part of the path. Their r²SCAN+rVV10 barriers and other energies differed by a mean 0.018 eV (under 2%), and by at most 0.05 eV but for two reaction energies (0.13 and 0.28 eV), whose searches probably found different products. The other 2 weren't compared.", "In a random 44 steps with a whole barrier, a harder search from another seed moved that by a mean 0.04 eV (3%), and lowered no highest saddle by over 0.05 eV, but in two it found only a barrier 0.3 or 0.5 eV (5 or 48%) higher. Of eight with a partial or stray path, it lowered one by 1.05 eV (75% of those barriers' mean). Of 11 with no barrier, it gave a saddle in one. ", "Energies are electronic ones, extrapolated to no smearing, with no zero-point, thermal or entropy terms and no spin–orbit coupling. They hold for this slab and coverage, and the slab's size wasn't varied for this case.", "A lower adsorbed form may still lie nearby. "], "doubts": ["This is one patch of 1.2 nm² of one glass, whose sites differ from each other and from other patches'. Its top has tetrahedra that share an edge, which may be unusually reactive.", "Some of these results are doubtful; see the notes after them."], "reacting_bonds": {"mechanism_searched": "The reacting Si atom gains F, and its N gains H. The proton goes by way of NH₃, which takes it and gives up one of its own. The learned potential found no product in which those two stay apart, so they may keep a dative bond (···).", "site_and_mechanism": "by a relay", "bonds_to_form": ["Si62–F106", "N108–H107", "N68–H109"], "bonds_to_break": ["F106–H107", "N108–H109"], "bonds_free_to_break_or_stay": ["Si62–N68"]}, "outcome": "Two saddles were found on the path.", "values": [{"quantity": "barrier, for a later part of the step", "definition": "The energy of saddle 1 less that of the path's start. It's the path's largest rise from a minimum to a later saddle.", "eV": {"r²SCAN+rVV10": 0.9, "HSE06-D3(BJ)": 0.96, "rev-vdW-DF2": 0.88, "RPBE": 1.03}, "agreement": "The slab's 3 methods with dispersion span 0.08 eV, or 9% of r²SCAN+rVV10's value.", "zero_point_term_to_add_eV": {"r²SCAN+rVV10": 0.03}}, {"quantity": "saddle's energy from the gas, for a later part of the step", "definition": "The energy of saddle 1 less that of the reactants apart. It's negative where the saddle lies below the gas's level.", "eV": {"r²SCAN+rVV10": -0.69, "HSE06-D3(BJ)": -0.56, "rev-vdW-DF2": -0.66, "RPBE": 0.34}, "agreement": "The slab's 3 methods with dispersion agree on the sign, and span 0.13 eV, or 19% of r²SCAN+rVV10's value. RPBE, without dispersion, has the opposite sign to r²SCAN+rVV10.", "zero_point_term_to_add_eV": {"r²SCAN+rVV10": 0.23}}, {"quantity": "reverse barrier, for a part of the step, with further reactions", "definition": "The energy of saddle 1 less that of the path's end. It's the largest such rise on the way back from the path's end. It isn't that of the equation as written, since other bonds have changed too (in the path's end, Si46–N55 and N48–Si62 parted).", "eV": {"r²SCAN+rVV10": 2.91, "HSE06-D3(BJ)": 2.83, "rev-vdW-DF2": 2.67, "RPBE": 3.09}, "agreement": "The slab's 3 methods with dispersion span 0.24 eV, or 8% of r²SCAN+rVV10's value.", "zero_point_term_to_add_eV": {"r²SCAN+rVV10": 0.0}}, {"quantity": "adsorption energy", "definition": "The energy of the path's start less that of the reactants apart. It's negative where the gas binds, and includes a proton's move to a base. Only places near the reacting sites were searched.", "eV": {"r²SCAN+rVV10": -1.6, "HSE06-D3(BJ)": -1.52, "rev-vdW-DF2": -1.54, "RPBE": -0.68}, "agreement": "The slab's 3 methods with dispersion agree on the sign, and span 0.08 eV, or 5% of r²SCAN+rVV10's value. RPBE, without dispersion, has the same sign as r²SCAN+rVV10.", "zero_point_term_to_add_eV": {"r²SCAN+rVV10": 0.2}}, {"quantity": "reaction energy, with further reactions", "definition": "The energy of the products apart less that of the reactants apart. It's negative where the step releases energy. The surface after was relaxed from this path's end, and may not be in its lowest form. It isn't that of the equation as written, since other bonds have changed too (in the surface after the step, Si46–N55 and N48–Si62 parted).", "eV": {"r²SCAN+rVV10": -2.92, "HSE06-D3(BJ)": -2.71, "rev-vdW-DF2": -2.69, "RPBE": -2.59}, "agreement": "The slab's 3 methods with dispersion agree on the sign, and span 0.23 eV, or 8% of r²SCAN+rVV10's value. RPBE, without dispersion, has the same sign as r²SCAN+rVV10.", "zero_point_term_to_add_eV": {"r²SCAN+rVV10": 0.14}}, {"quantity": "reaction energy before anything leaves, with further reactions", "definition": "The energy of the path's end less that of the reactants apart. It isn't that of the equation as written, since other bonds have changed too (in the path's end, Si46–N55 and N48–Si62 parted).", "eV": {"r²SCAN+rVV10": -3.6, "HSE06-D3(BJ)": -3.39, "rev-vdW-DF2": -3.33, "RPBE": -2.75}, "agreement": "The slab's 3 methods with dispersion agree on the sign, and span 0.27 eV, or 8% of r²SCAN+rVV10's value. RPBE, without dispersion, has the same sign as r²SCAN+rVV10.", "zero_point_term_to_add_eV": {"r²SCAN+rVV10": 0.23}}, {"quantity": "desorption energy of what leaves, with further reactions", "definition": "The energy of the products apart less that of the path's end. It includes the surface's relaxation afterwards, and no barrier to it was searched for. It isn't that of the equation as written, since other bonds have changed too (in the surface after the step, Si46–N55 and N48–Si62 parted; in the path's end, Si46–N55 and N48–Si62 parted).", "eV": {"r²SCAN+rVV10": 0.68, "HSE06-D3(BJ)": 0.68, "rev-vdW-DF2": 0.64, "RPBE": 0.16}, "agreement": "The slab's 3 methods with dispersion agree on the sign, and span 0.04 eV, or 6% of r²SCAN+rVV10's value. RPBE, without dispersion, has the same sign as r²SCAN+rVV10.", "zero_point_term_to_add_eV": {"r²SCAN+rVV10": -0.09}}], "rate_constants": {"about": "log₁₀ of rates in s⁻¹ over one saddle at one site, by harmonic transition-state theory. Each takes its method's energies, and r²SCAN+rVV10's quantum vibrations of the atoms that the zero-point terms cover, with those under 50 cm⁻¹ raised to that. The spread is that of the methods with dispersion. It isn't the whole error, since tunnelling, other paths, anharmonic motion and the other atoms' entropy are left out. None is given where a barrier is too low for the theory, or from a molecule that the method binds by under 3kT. They haven't been checked against measurements, and aren't rates of growth or etching.", "tables": [{"of": "From the path's start over saddle 1. That saddle is only a later part's, and an earlier one may lie higher.", "rates": [{"celsius": 25, "log10_per_second": {"r²SCAN+rVV10": -3.5, "HSE06-D3(BJ)": -4.4, "rev-vdW-DF2": -3.0, "RPBE": -5.6}, "spread_in_decades": 1.4}, {"celsius": 250, "log10_per_second": {"r²SCAN+rVV10": 3.3, "HSE06-D3(BJ)": 2.8, "rev-vdW-DF2": 3.6, "RPBE": 2.1}, "spread_in_decades": 0.8}, {"celsius": 600, "log10_per_second": {"r²SCAN+rVV10": 6.9, "HSE06-D3(BJ)": 6.6, "rev-vdW-DF2": 7.0, "RPBE": 6.2}, "spread_in_decades": 0.4}]}]}, "states": {"about": "All of these are r²SCAN+rVV10's, unless a key names another method. An atom's number is its place in the cell, and a bonded neighbour is any atom within about 1.3 times the sum of the covalent radii, which at a saddle can be a mere contact. Energies count from the surface before the step, with any arriving gas far away. An imaginary wavenumber is from DFT's curvature along a direction that the optimiser's model gave, so its size is roughly a lower limit. Stiff vibrations are the harmonic ones above 1300 cm⁻¹, of the atoms around the reacting bonds alone. A slab's gap and edges are those of the whole thin slab at its k-points, surface states and underside included, so they aren't the material's own. Where a molecule has no bound empty level, its LUMO is a state of its box. The dipole is the whole cell's, and is positive where its positive end is on top. Bader's charges are from VASP's smooth valence density, in basins that critic2 found, and in tests lay up to 0.23 e from those of our DFT code (about 6% of Si's, and 10% of H's). ", "in_order": [{"state": "the surface before the step", "is": "a minimum", "lengths_Å": {"Si62–N68": 1.71}, "stiff_vibrations_per_cm": [1531, 3521, 3554, 3645], "bonded_neighbours_Å": {"Si62": "N68 1.71, N94 1.71, N56 1.81, N48 1.85", "N68": "H87 1.01, Si62 1.71, Si46 1.72"}, "bader_charges_e": {"Si62": 3.07, "N68": -1.97}, "gap_eV": {"r²SCAN+rVV10": 3.74, "HSE06-D3(BJ)": 4.34}, "band_edges_from_the_vacuum_eV": {"r²SCAN+rVV10": {"highest_filled": -4.52, "lowest_empty": -0.78}, "HSE06-D3(BJ)": {"highest_filled": -5.17, "lowest_empty": -0.83}}, "dipole_e_Å": 0.48, "angles_deg": {"Si62–N68–Si46": 114}}, {"state": "the first arriving gas", "is": "a molecule of HF", "lengths_Å": {"F106–H107": 0.92}, "stiff_vibrations_per_cm": [4055], "bonded_neighbours_Å": {"F106": "H107 0.92", "H107": "F106 0.92"}, "bader_charges_e": {"F106": -0.77, "H107": 0.77}, "homo_lumo_gap_eV": {"r²SCAN+rVV10": 9.72, "HSE06-D3(BJ)": 10.73}}, {"state": "the second arriving gas", "is": "a molecule of NH₃", "lengths_Å": {"N108–H109": 1.01}, "stiff_vibrations_per_cm": [1663, 1665, 3449, 3570, 3574], "bonded_neighbours_Å": {"N108": "H110 1.01, H109 1.01, H111 1.01", "H109": "N108 1.01"}, "bader_charges_e": {"N108": -1.23, "H109": 0.41}, "homo_lumo_gap_eV": {"r²SCAN+rVV10": 6.21, "HSE06-D3(BJ)": 6.75}}, {"state": "the adsorbed complex", "is": "a minimum off the path, the lowest that was found with the gas whole, which may lie at another site", "energy_eV": -1.41, "lengths_Å": {"N108–H107": 1.37, "F106–H107": 1.07, "N108–H109": 1.02, "F106–H102": 1.83, "H111–N72": 2.03}, "bonded_neighbours_Å": {"N72": "H90 1.01, Si69 1.76, Si59 1.78", "H102": "N100 1.02", "F106": "H107 1.07", "H107": "F106 1.07", "N108": "H110 1.01, H109 1.02, H111 1.03", "H109": "N108 1.02", "H111": "N108 1.03"}, "bader_charges_e": {"N72": -1.94, "H102": 0.51, "F106": -0.81, "H107": 0.68, "N108": -1.3, "H109": 0.46, "H111": 0.51, "sum over the atoms from the gas": -0.03}, "gap_eV": {"r²SCAN+rVV10": 3.81, "HSE06-D3(BJ)": 4.47}, "dipole_e_Å": 0.37}, {"state": "the path's start", "is": "a minimum", "energy_eV": -1.6, "lengths_Å": {"Si62–F106": 3.9, "N108–H107": 1.15, "N68–H109": 2.3, "F106–H107": 1.3, "N108–H109": 1.02, "Si62–N68": 1.7}, "bonded_neighbours_Å": {"Si62": "N68 1.70, N94 1.72, N56 1.82, N48 1.86", "N68": "H87 1.03, Si62 1.70, Si46 1.71", "F106": "none", "H107": "N108 1.15", "N108": "H110 1.01, H109 1.02, H111 1.04, H107 1.15", "H109": "N108 1.02"}, "bader_charges_e": {"Si62": 3.06, "N68": -2.03, "F106": -0.81, "H107": 0.62, "N108": -1.34, "H109": 0.49, "sum over the atoms from the gas": -0.04}, "gap_eV": {"r²SCAN+rVV10": 3.83, "HSE06-D3(BJ)": 4.54}, "dipole_e_Å": 0.27}, {"state": "saddle 1", "is": "a saddle", "energy_eV": -0.69, "lengths_Å": {"Si62–F106": 2.33, "N108–H107": 1.01, "N68–H109": 1.83, "F106–H107": 3.53, "N108–H109": 1.05, "Si62–N68": 1.72}, "angles_deg": {"H107–F106–Si62": 94, "N68–Si62–F106": 73, "F106–H107–N108": 99, "H109–N108–H107": 109, "N108–H109–N68": 167, "Si62–N68–H109": 124}, "imaginary_wavenumber_per_cm": 224, "bonded_neighbours_Å": {"Si62": "N94 1.72, N68 1.72, N56 1.78, N48 2.03", "N68": "H87 1.03, Si46 1.72, Si62 1.72", "F106": "none", "H107": "N108 1.01", "N108": "H107 1.01, H109 1.05, H110 1.06, H111 1.06", "H109": "N108 1.05"}, "bader_charges_e": {"Si62": 3.05, "N68": -1.99, "F106": -0.86, "H107": 0.48, "N108": -1.36, "H109": 0.54}, "gap_eV": {"r²SCAN+rVV10": 3.74, "HSE06-D3(BJ)": 4.29}, "dipole_e_Å": 0.55}, {"state": "intermediate 1", "is": "a minimum", "energy_eV": -3.07, "lengths_Å": {"Si62–F106": 1.62, "N108–H107": 1.01, "N68–H109": 2.01, "F106–H107": 3.77, "N108–H109": 1.04, "Si62–N68": 1.73}, "bonded_neighbours_Å": {"Si62": "F106 1.62, N94 1.70, N56 1.72, N68 1.73", "N68": "H87 1.04, Si62 1.73, Si46 1.73", "F106": "Si62 1.62", "H107": "N108 1.01", "N108": "H107 1.01, H109 1.04, H110 1.06, H111 1.08", "H109": "N108 1.04"}, "bader_charges_e": {"Si62": 3.15, "N68": -2.06, "F106": -0.87, "H107": 0.47, "N108": -1.35, "H109": 0.53}, "gap_eV": {"r²SCAN+rVV10": 3.6, "HSE06-D3(BJ)": 4.1}, "dipole_e_Å": 0.77, "other_bonds_since_the_reactants": "Si46–N48 formed, and Si46–N55 and N48–Si62 parted"}, {"state": "saddle 2", "is": "a saddle", "energy_eV": -2.7, "lengths_Å": {"Si62–F106": 1.61, "N108–H107": 1.02, "N68–H109": 1.22, "F106–H107": 3.23, "N108–H109": 1.42, "Si62–N68": 1.78}, "angles_deg": {"H107–F106–Si62": 91, "N68–Si62–F106": 102, "F106–H107–N108": 102, "H109–N108–H107": 112, "N108–H109–N68": 162, "Si62–N68–H109": 107}, "imaginary_wavenumber_per_cm": 683, "bonded_neighbours_Å": {"Si62": "F106 1.61, N94 1.69, N56 1.70, N68 1.78", "N68": "H87 1.07, H109 1.22, Si46 1.78, Si62 1.78", "F106": "Si62 1.61", "H107": "N108 1.02", "N108": "H107 1.02, H111 1.02, H110 1.03", "H109": "N68 1.22"}, "bader_charges_e": {"Si62": 3.15, "N68": -1.96, "F106": -0.86, "H107": 0.45, "N108": -1.34, "H109": 0.52}, "gap_eV": {"r²SCAN+rVV10": 3.8, "HSE06-D3(BJ)": 4.37}, "dipole_e_Å": 0.56, "other_bonds_since_the_reactants": "Si46–N48 formed, and Si46–N55 and N48–Si62 parted"}, {"state": "the path's end", "is": "a minimum", "energy_eV": -3.6, "lengths_Å": {"Si62–F106": 1.61, "N108–H107": 1.01, "N68–H109": 1.04, "F106–H107": 3.51, "N108–H109": 1.93, "Si62–N68": 1.72}, "bonded_neighbours_Å": {"Si62": "F106 1.61, N94 1.71, N56 1.71, N68 1.72", "N68": "H109 1.04, Si62 1.72, Si46 1.73", "F106": "Si62 1.61", "H107": "N108 1.01", "N108": "H107 1.01, H111 1.02, H110 1.02", "H109": "N68 1.04"}, "bader_charges_e": {"Si62": 3.15, "N68": -2.04, "F106": -0.87, "H107": 0.41, "N108": -1.32, "H109": 0.5}, "gap_eV": {"r²SCAN+rVV10": 3.95, "HSE06-D3(BJ)": 4.54}, "dipole_e_Å": 0.44, "other_bonds_since_the_reactants": "Si46–N48 and N55–H87 formed, and Si46–N55, N48–Si62 and N68–H87 parted"}, {"state": "the surface after the step", "is": "a minimum", "lengths_Å": {"Si62–F106": 1.61, "N68–H109": 1.02, "Si62–N68": 1.74}, "stiff_vibrations_per_cm": [1579, 3270, 3342, 3444, 3582], "bonded_neighbours_Å": {"Si62": "F106 1.61, N94 1.70, N56 1.71, N68 1.74", "N68": "H109 1.02, Si62 1.74, Si46 1.75", "F106": "Si62 1.61", "H109": "N68 1.02"}, "bader_charges_e": {"Si62": 3.15, "N68": -1.97, "F106": -0.87, "H109": 0.44}, "gap_eV": {"r²SCAN+rVV10": 4.03, "HSE06-D3(BJ)": 4.67}, "band_edges_from_the_vacuum_eV": {"r²SCAN+rVV10": {"highest_filled": -4.9, "lowest_empty": -0.87}, "HSE06-D3(BJ)": {"highest_filled": -5.53, "lowest_empty": -0.86}}, "dipole_e_Å": 0.3, "other_bonds_since_the_reactants": "Si46–N48 and N55–H87 formed, and Si46–N55, N48–Si62 and N68–H87 parted"}, {"state": "the leaving gas", "is": "a molecule of NH₃", "lengths_Å": {"N108–H107": 1.01}, "stiff_vibrations_per_cm": [1661, 1662, 3443, 3564, 3565], "bonded_neighbours_Å": {"H107": "N108 1.01", "N108": "H111 1.01, H110 1.01, H107 1.01"}, "bader_charges_e": {"H107": 0.39, "N108": -1.2}, "homo_lumo_gap_eV": {"r²SCAN+rVV10": 6.21, "HSE06-D3(BJ)": 6.76}}]}, "structures": {"about": "Positions in Å of the reacting groups and the atoms that hold them, with the vacuum along +z. The minima and saddles are r²SCAN+rVV10's. The slab is periodic in its plane, so two bonded atoms may be printed a cell apart.", "the path's start": "Si46 7.82 -0.52 11.51; N48 7.80 2.47 11.46; N56 4.73 1.27 12.24; Si62 6.45 1.77 12.54; N68 7.36 0.38 12.90; H87 7.09 -0.20 13.71; N94 6.21 2.91 13.80; F106 6.89 -0.90 15.34; H107 8.15 -0.57 15.37; N108 9.22 -0.20 15.17; H109 9.16 0.38 14.33; H110 9.66 0.37 15.89; H111 9.88 -0.95 14.91", "saddle 1": "Si46 7.83 -0.50 11.48; N48 7.80 2.45 11.50; N56 4.74 1.26 12.17; Si62 6.38 1.69 12.72; N68 7.45 0.36 12.91; H87 6.97 -0.24 13.59; N94 6.20 2.99 13.83; F106 5.62 0.44 14.54; H107 8.85 -0.18 15.82; N108 9.40 0.00 14.98; H109 8.75 0.26 14.19; H110 10.14 0.75 15.12; H111 9.94 -0.86 14.68", "saddle 2": "Si46 7.76 0.43 11.23; N48 8.10 2.15 11.21; N56 4.54 1.11 12.38; Si62 5.85 1.09 13.46; N68 7.31 0.22 12.94; H87 7.33 -0.85 13.07; N94 6.23 2.64 14.02; F106 5.38 0.23 14.74; H107 8.43 0.11 15.82; N108 8.96 0.09 14.96; H109 8.15 0.34 13.83; H110 9.83 0.62 15.07; H111 9.23 -0.88 14.77", "the path's end": "Si46 7.72 0.42 11.27; N48 8.13 2.15 11.18; N56 4.56 1.11 12.36; Si62 5.85 1.12 13.48; N68 7.25 0.27 12.93; H87 7.99 -1.52 13.27; N94 6.14 2.70 14.05; F106 5.31 0.29 14.76; H107 8.52 0.04 16.15; N108 9.03 0.05 15.27; H109 7.98 0.31 13.67; H110 9.87 0.63 15.39; H111 9.40 -0.89 15.12"}, "notes_on_the_results": {"doubts": ["At the path's start F106–H107 parted already. No saddle was located for that, and one may lie higher.", "By intermediate 1, Si46–N55 and N48–Si62 parted too. The equation doesn't show that, and the energies include it.", "By the path's end, N68–H87 parted too. The equation doesn't show that, and the energies include it.", "Another proposed path, which might be lower, came to nothing in DFT. It reacted in another way first."]}, "run_times": ["search for the lowest product with the learned potential PET-MAD and D3(BJ), 3 runs (107 to 111 atoms): 417 to 739 s each on 16 vCPUs (AMD EPYC).", "search for the step's paths with the learned potential PET-MAD and D3(BJ) (111 atoms): 14,083 s on 16 vCPUs (AMD EPYC).", "starts for a second search with the learned potential PET-MAD and D3(BJ) (111 atoms): 590 s on 8 vCPUs (AMD EPYC).", "searches for saddles and their ends with a learned potential, and not DFT (111 atoms): 72 s on one shared H100.", "single points on a second search's paths with the learned potential PET-MAD and D3(BJ) (111 atoms): 155 s on 4 vCPUs (AMD EPYC).", "r²SCAN+rVV10 relaxation in VASP, with the learned potential PET-MAD choosing the steps, 16 runs (105 to 111 atoms): 197 to 682 s each on 32 vCPUs (AMD EPYC, Intel Xeon).", "r²SCAN+rVV10 single point in VASP, after a rough start in RPBE, 21 runs (105 to 111 atoms): 150 to 243 s each on 32 vCPUs (AMD EPYC, Intel Xeon).", "r²SCAN+rVV10 relaxation of a molecule in VASP, with the learned potential PET-MAD choosing the steps, 4 runs (2 to 4 atoms): 81 to 115 s each on 8 vCPUs (AMD EPYC, Intel Xeon).", "r²SCAN+rVV10 single point of a molecule in VASP, after a rough start in RPBE, 4 runs (2 to 4 atoms): 87 to 102 s each on 8 vCPUs (AMD EPYC).", "r²SCAN+rVV10 search for saddles and their ends in VASP, with the learned potential PET-MAD choosing the steps (111 atoms): 11,506 s on 32 vCPUs (AMD EPYC).", "first guesses at the step's saddles with the learned potential PET-MAD and D3(BJ) (107 atoms): 411 s on 16 vCPUs (AMD EPYC).", "relaxations with a learned potential, and not DFT (107 atoms): 63 s on one shared H100.", "rev-vdW-DF2 single point of a molecule in VASP, after a rough start in RPBE, 3 runs (2 to 4 atoms): 27 to 34 s each on 8 vCPUs (AMD EPYC).", "RPBE single point of a molecule in VASP, after a rough start in RPBE, 3 runs (2 to 4 atoms): 16 to 21 s each on 8 vCPUs (AMD EPYC).", "HSE06-D3(BJ) single point of a molecule in VASP, after a rough start in RPBE, 3 runs (2 to 4 atoms): 26 to 30 s each on 8 vCPUs (AMD EPYC).", "rev-vdW-DF2 single point in VASP, after a rough start in RPBE, 8 runs (105 to 111 atoms): 105 to 186 s each on 16 vCPUs (AMD EPYC, Intel Xeon).", "RPBE single point in VASP, after a rough start in RPBE, 8 runs (105 to 111 atoms): 81 to 160 s each on 16 vCPUs (AMD EPYC, Intel Xeon).", "HSE06-D3(BJ) single point in VASP, after a rough start in RPBE, 8 runs (105 to 111 atoms): 169 to 331 s each on 32 vCPUs (AMD EPYC, Intel Xeon).", "r²SCAN+rVV10 force constants by finite differences in VASP, 8 runs (105 to 111 atoms): 2,363 to 5,544 s each on 32 vCPUs (AMD EPYC, Intel Xeon).", "r²SCAN+rVV10 force constants by finite differences in VASP, 3 runs (2 to 4 atoms): 263 to 481 s each on 8 vCPUs (AMD EPYC).", "search for adsorbed complexes with the learned potential PET-MAD and D3(BJ), 3 runs (111 atoms): 926 to 1,064 s each on 16 vCPUs (AMD EPYC)."]}